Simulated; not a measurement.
{"material": "amorphous Al₆₀Ca₄₀ oxynitride with 32% N", "family": "silicate glasses and oxynitrides", "design": {"base": "Al", "second": "Ca", "second_percent": 40, "third": null, "third_percent": 0, "fourth": null, "fourth_percent": 0, "nitrogen": 32}, "nominal_atomic_percent": {"Al": 28.29, "Ca": 18.86, "N": 16.91, "O": 35.93}, "method": "The learned potential PET-MAD-S 1.6 cooled 6 melts of about 100 atoms (starting temperature 3200 to 3800 K) at 70 to 83 K/ps, with its pressure corrected to DFT's, to 45% of their starting temperature, and then to 300 K in a few ps. r²SCAN+rVV10 then relaxed each glass's atoms and volume at 0 K. Springs kept the hot anions from pairing. So fast a quench leaves more disorder than a real glass has, and the composition may really crystallise or unmix. VASP then calculated the cells in r²SCAN+rVV10 at one k-point, without spin. A cell counts as relaxed if no force is over 0.15 eV/Å. A learned potential proposes how the ions follow a strain or a field, and directions in which it slides are pinned. That can leave one cell's modulus a fifth too high. The moduli are Voigt's averages, an upper bound. Neighbours are counted within 1.32 times the cation's usual distance to its three nearest anions, and their means are over the cations. The mean bond length averages each kind of bond's median. The formation energy is from the elements' crystals and molecules, whose runs had their own cutoff and k-meshes, with no correction. The electrons' responses are plain r²SCAN's. The spectrum is of independent electrons on a finer mesh, with the empty bands raised by HSE06's shift. Tauc's line is fitted where α is 30,000 to 200,000 per cm, and no gap is given where it ends well below the cells' lowest transitions. The index is at 633 nm, from ε∞ in a finite field, with that spectrum's dispersion.", "check_against_measurements": {"summary": "Against measurements on dense films and bulk glasses of oxides and oxynitrides, this method's mean error, and its root-mean-square error in a change, were: density 1% low and 5% (45 cases); Young's modulus 18% low and 21% (29 cases); index 1% high and 3% (34 cases); dielectric constant κ 3% low and 37% (76 cases); Tauc gap 13% low and 23% (31 cases, and 1 with no value). Over amorphous materials of all sorts, they were 1% high and 2% for 50 bond lengths, and 1% high and 13% for 53 coordination numbers. No formation energy or thermal conductivity was compared.", "properties": {"density": {"bar": "met", "least_change_taken_as_resolved": "12%"}, "Young's modulus": {"bar": "missed, with an error in a change of 21% (23% among films), against a bar of 11% and 64% for predicting no change", "least_change_taken_as_resolved": "26%"}, "refractive index": {"bar": "missed, with an error in a change of 4.1% among films, against a bar of 3.5% and 19% for predicting no change", "least_change_taken_as_resolved": "7%"}, "dielectric constant κ": {"bar": "missed, with an error in a change of 37% (45% among films), against a bar of 15% and 90% for predicting no change", "least_change_taken_as_resolved": "45%"}, "Tauc gap": {"bar": "missed, with an error in a change of 23%, against a bar of 9% and 39% for predicting no change", "least_change_taken_as_resolved": "26%"}, "mean bond length": {"bar": "missed, with an error in a change of 2.7% among films, against a bar of 2% and 22% for predicting no change", "least_change_taken_as_resolved": "4%"}, "mean coordination number": {"bar": "missed, with an error in a change of 13% (15% among films), against a bar of 10% and 69% for predicting no change", "least_change_taken_as_resolved": "17%"}}}, "density_g_per_cm3": {"mean": 2.989, "standard_error": 0.015, "cells": 6}, "youngs_modulus_gpa": {"mean": 121.061, "standard_error": 3.94, "cells": 6}, "refractive_index": {"mean": 1.858, "standard_error": 0.005, "cells": 4}, "static_dielectric_constant": {"mean": 11.063, "standard_error": 0.466, "cells": 4}, "tauc_gap_ev": {"mean": 4.205, "standard_error": 0.086, "cells": 4}, "mean_coordination": {"mean": 4.775, "standard_error": 0.018, "cells": 6}, "mean_bond_length_angstrom": {"mean": 2.113, "standard_error": 0.003, "cells": 6}, "formation_energy_ev_per_atom": {"mean": -2.602, "standard_error": 0.008, "cells": 6}, "reuss_lower_bound_on_youngs_modulus_gpa": 112.241, "neighbours": {"Al": {"N": {"number": 1.747, "median_distance_angstrom": 1.856}, "O": {"number": 2.3, "median_distance_angstrom": 1.789}}, "Ca": {"N": {"number": 1.386, "median_distance_angstrom": 2.519}, "O": {"number": 4.474, "median_distance_angstrom": 2.385}}, "N": {"Al": {"number": 2.912, "median_distance_angstrom": 1.856}, "Ca": {"number": 1.549, "median_distance_angstrom": 2.519}}, "O": {"Al": {"number": 1.81, "median_distance_angstrom": 1.789}, "Ca": {"number": 2.361, "median_distance_angstrom": 2.385}}}, "spectrum": {"note": "Near and below the gap it includes the defect states that so fast a quench leaves.", "photon_energy_ev": [3.2, 3.7, 4.2, 4.7, 5.2, 5.7, 6.2, 6.7, 7.2], "epsilon_2": [0.0, 0.016, 0.045, 0.171, 0.424, 0.713, 1.149, 1.69, 2.328]}, "notes_on_the_results": {"remarks": ["HSE06's highest filled and lowest empty levels at Γ, which may be a defect's, lie 3.37, 3.61, 3.88, 3.28 eV apart in the cells. It puts the six levels on each side of the gap 0.95 eV further apart, on average, than r²SCAN does.", "Tauc's line is fitted to the cells' mean r²SCAN spectrum of independent electrons, raised by that much, where α is 30,000 to 200,000 cm⁻¹. α first reaches 10,000 cm⁻¹ at 4.40 eV and 100,000 cm⁻¹ at 5.75 eV.", "The cells' own indices are 1.857, 1.846, 1.856, 1.872, and those cells' mean density is 2.992 g/cm³."]}, "run_times": ["melt and quench on the learned potential PET-MAD-S 1.6 (with VASP's single points, to correct its pressure), 6 runs (97 to 102 atoms): 4,440 to 7,702 s each on 4 vCPUs (AMD EPYC).", "r²SCAN+rVV10 relaxation in VASP, 6 runs (97 to 102 atoms): 341 to 1,500 s each on 16 vCPUs (AMD EPYC, Intel Xeon).", "r²SCAN response to a field in VASP, 4 runs (97 to 102 atoms): 665 to 1,636 s each on 16 vCPUs (AMD EPYC, Intel Xeon).", "r²SCAN+rVV10 force constants in VASP, 4 runs (97 to 102 atoms): 429 to 651 s each on 16 vCPUs (AMD EPYC, Intel Xeon).", "r²SCAN+rVV10 elastic constants in VASP, 6 runs (97 to 102 atoms): 612 to 994 s each on 16 vCPUs (AMD EPYC, Intel Xeon).", "HSE06 levels in VASP, 4 runs (97 to 102 atoms): 125 to 236 s each on 16 vCPUs (AMD EPYC, Intel Xeon).", "r²SCAN optical spectrum in VASP, 4 runs (97 to 102 atoms): 575 to 719 s each on 16 vCPUs (AMD EPYC, Intel Xeon)."]}